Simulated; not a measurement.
{"series": "the Si vacancy in a stack of SiO₂ on 4H-SiC(1-100), by its depth at interface 2, 4H-SiC(1-100) under SiO₂", "what_changes": "its depth, and with it the local bonds and strain, and the potential of any built-in field, which in a glass is an accident of this small cell", "about": "These values are gathered from the members' own records, and the series may have further members that aren't given here. A pair of members is compared in the methods that have both. The methods disagree on it if two put it in opposite orders, each by more than any stated margin, and it's otherwise too close to tell if one is within that margin. Signs are counted likewise. A percentage is null where the mean size is within the margin. Agreement between methods doesn't show that they're right.", "quantities": [{"quantity": "the level +2/+1, in eV over the valence edge of 4H-SiC", "methods_and_checks": ["Plane-wave PAW DFT, with waves that fade out about a cutoff of 510 eV and end at 561, the one k-point (¼, ¼, ¼) and 0.01 eV of Gaussian smearing. The meta-GGA r²SCAN and the screened hybrid HSE06 each relaxed all the atoms, at a fixed lattice. Each cell is a periodic stack of 200 to 350 atoms or so, and a charge's images are corrected for in a model of layered dielectrics. Each charge has the lowest form that a search found near that site with the charge kept at the defect. Where a level lies outside the stack's gap, one of its charges is only metastable, and may lie several eV over a form that gives its carrier to the bands. A layer's band edges are calculated apart, in the same functional on a k-mesh, and lined up by the potential at its inner atoms. They are the bulk material's, and lack a thin layer's confinement, though a monolayer's are those of the lone sheet. A crystal's have r²SCAN's shift from spin–orbit coupling, which nothing else has, and a glass's lie in the tails of its bands. Against 10 measured levels of dangling bonds at Si and SiC under SiO₂, HSE06 was 0.58 eV off on average (28% of the gap). That failed our check, as it did no better between like cases than predicting no change. On Si its +1/0 levels were on average 0.31 eV too low (28%), and its 0/−1 levels 0.13 eV too high (12%). On SiC those of a C adatom over a second-layer C, which may not be the measured centre, were 2.01 eV too high (62%). On the hollow site, which was tried afterwards, its +1/0 level was 0.43 eV too low (13%), and its 0/−1 level 0.92 eV too high (28%). Against 46 measured levels of main-group defects in bulk crystals, placed in the middle of such stacks' channels, HSE06 gave a value for 43, and was 0.13 eV off on average (7% of the gap). That missed our marks, but beat predicting no change between like cases. Against 24 measured levels of transition metals placed likewise, HSE06 was 0.18 eV off on average (13% of the gap). That passed our check. Against 9 measured levels in insulators, which are less surely assigned, HSE06 gave a value for 7, and was 0.54 eV off on average (8% of the insulator's calculated gap), mostly too low. That missed our marks, but beat predicting no change between like cases. Against 36 measured valence offsets at insulators, HSE06 was 0.73 eV off on average (36% of their size), mostly too low. That missed our marks, but beat predicting no change between like cases. HSE06's isotropic hyperfine couplings were a median of 22% from 9 measured ones. That missed our marks, but beat predicting no change between like cases."], "members": [{"member": "0.2 Å into the 4H-SiC from interface 2, 4H-SiC(1-100) under SiO₂ (at Si3, which was bonded to three C and one O)", "note": "In HSE06's charge +2, +1 and 0 a neighbouring C has moved into the vacant site and left its own, which makes another defect. So a level between such a charge and another joins two different defects.", "HSE06": 1.08, "HISS": 1.34, "TASK": 0.84, "r²SCAN": 0.67}, {"member": "1.1 Å into the 4H-SiC from interface 2, 4H-SiC(1-100) under SiO₂ (at Si14, which was bonded to three C and one O)", "note": "In HSE06's charge +2, +1 and 0 a neighbouring C has moved into the vacant site and left its own, which makes another defect. So a level between such a charge and another joins two different defects. In HSE06 these atoms have left their sites in the clean stack, by up to 2.1 Å: in charge −1, −2, −3 and −4, Si13. The energies and levels of such a charge include that rearrangement. In HSE06's charge −1, −2, −3 and −4 the defect's rebonding has left C15 short of a bond, about 4 Å away and 1.2 Å into the 4H-SiC from interface 2, 4H-SiC(1-100) under SiO₂. In charge −1 an unpaired electron is centred there. In HSE06's charge −1, −2, −3 and −4 the defect's rebonding has left C27 short of a bond, about 5 Å away and 2.2 Å into the 4H-SiC from interface 2, 4H-SiC(1-100) under SiO₂. In charge −1 and −2 an unpaired electron is centred there. A carrier on such an atom counts as staying at the defect, but the place given and the model of the images don't follow it there. A cell of twice the area moves HSE06's energy of charge −3 by -0.27 eV and −4 by -0.44 eV, so the values aren't converged to better than that.", "HSE06": 1.35, "HISS": 1.55, "TASK": 1.1, "r²SCAN": 0.94}, {"member": "2.1 Å into the 4H-SiC from interface 2, 4H-SiC(1-100) under SiO₂ (at Si29, which was bonded to four C)", "note": "In HSE06's charge +2, +1 and 0 a neighbouring C has moved into the vacant site and left its own, which makes another defect. So a level between such a charge and another joins two different defects. In HSE06 these atoms have left their sites in the clean stack, by up to 2.9 Å: in charge +2, +1 and 0, O224. The energies and levels of such a charge include that rearrangement.", "HSE06": 1.16, "HISS": 1.35, "TASK": 0.88, "r²SCAN": 0.77}, {"member": "3.8 Å into the 4H-SiC from interface 2, 4H-SiC(1-100) under SiO₂ (at Si45, which was bonded to four C)", "note": "In HSE06's charge +2, +1 and 0 a neighbouring C has moved into the vacant site and left its own, which makes another defect. So a level between such a charge and another joins two different defects.", "HSE06": 1.21, "HISS": 1.38, "TASK": 0.96, "r²SCAN": 0.84}, {"member": "5.6 Å into the 4H-SiC from interface 2, 4H-SiC(1-100) under SiO₂ (at Si65, which was bonded to four C)", "note": "In HSE06's charge +2, +1 and 0 a neighbouring C has moved into the vacant site and left its own, which makes another defect. So a level between such a charge and another joins two different defects.", "HSE06": 1.28, "HISS": 1.47, "TASK": 1.02, "r²SCAN": 0.9}], "agreement": {"margin": 0.05, "HISS against HSE06": {"on_each_member's_sign": {"agree": 5, "disagree": 0}, "on_each_pair's_order": {"agree": 7, "disagree": 0, "too_close_to_tell": 3}, "mean_difference": 0.202, "mean_absolute_difference_as_percent_of_the_mean_size": 16.6, "mean_absolute_difference_in_changes_between_members_as_percent_of_their_mean_size": 28.8}, "TASK against HSE06": {"on_each_member's_sign": {"agree": 5, "disagree": 0}, "on_each_pair's_order": {"agree": 8, "disagree": 0, "too_close_to_tell": 2}, "mean_difference": -0.256, "mean_absolute_difference_as_percent_of_the_mean_size": 21.1, "mean_absolute_difference_in_changes_between_members_as_percent_of_their_mean_size": 13.6}, "r²SCAN against HSE06": {"on_each_member's_sign": {"agree": 5, "disagree": 0}, "on_each_pair's_order": {"agree": 8, "disagree": 0, "too_close_to_tell": 2}, "mean_difference": -0.392, "mean_absolute_difference_as_percent_of_the_mean_size": 32.2, "mean_absolute_difference_in_changes_between_members_as_percent_of_their_mean_size": 16.7}}}, {"quantity": "the level +1/0, in eV over the valence edge of 4H-SiC", "methods_and_checks": ["Plane-wave PAW DFT, with waves that fade out about a cutoff of 510 eV and end at 561, the one k-point (¼, ¼, ¼) and 0.01 eV of Gaussian smearing. The meta-GGA r²SCAN and the screened hybrid HSE06 each relaxed all the atoms, at a fixed lattice. Each cell is a periodic stack of 200 to 350 atoms or so, and a charge's images are corrected for in a model of layered dielectrics. Each charge has the lowest form that a search found near that site with the charge kept at the defect. Where a level lies outside the stack's gap, one of its charges is only metastable, and may lie several eV over a form that gives its carrier to the bands. A layer's band edges are calculated apart, in the same functional on a k-mesh, and lined up by the potential at its inner atoms. They are the bulk material's, and lack a thin layer's confinement, though a monolayer's are those of the lone sheet. A crystal's have r²SCAN's shift from spin–orbit coupling, which nothing else has, and a glass's lie in the tails of its bands. Against 10 measured levels of dangling bonds at Si and SiC under SiO₂, HSE06 was 0.58 eV off on average (28% of the gap). That failed our check, as it did no better between like cases than predicting no change. On Si its +1/0 levels were on average 0.31 eV too low (28%), and its 0/−1 levels 0.13 eV too high (12%). On SiC those of a C adatom over a second-layer C, which may not be the measured centre, were 2.01 eV too high (62%). On the hollow site, which was tried afterwards, its +1/0 level was 0.43 eV too low (13%), and its 0/−1 level 0.92 eV too high (28%). Against 46 measured levels of main-group defects in bulk crystals, placed in the middle of such stacks' channels, HSE06 gave a value for 43, and was 0.13 eV off on average (7% of the gap). That missed our marks, but beat predicting no change between like cases. Against 24 measured levels of transition metals placed likewise, HSE06 was 0.18 eV off on average (13% of the gap). That passed our check. Against 9 measured levels in insulators, which are less surely assigned, HSE06 gave a value for 7, and was 0.54 eV off on average (8% of the insulator's calculated gap), mostly too low. That missed our marks, but beat predicting no change between like cases. Against 36 measured valence offsets at insulators, HSE06 was 0.73 eV off on average (36% of their size), mostly too low. That missed our marks, but beat predicting no change between like cases. HSE06's isotropic hyperfine couplings were a median of 22% from 9 measured ones. That missed our marks, but beat predicting no change between like cases."], "members": [{"member": "0.2 Å into the 4H-SiC from interface 2, 4H-SiC(1-100) under SiO₂ (at Si3, which was bonded to three C and one O)", "note": "In HSE06's charge +2, +1 and 0 a neighbouring C has moved into the vacant site and left its own, which makes another defect. So a level between such a charge and another joins two different defects.", "HSE06": 1.74, "HISS": 2.19, "TASK": 1.39, "r²SCAN": 1.31}, {"member": "1.1 Å into the 4H-SiC from interface 2, 4H-SiC(1-100) under SiO₂ (at Si14, which was bonded to three C and one O)", "note": "In HSE06's charge +2, +1 and 0 a neighbouring C has moved into the vacant site and left its own, which makes another defect. So a level between such a charge and another joins two different defects. In HSE06 these atoms have left their sites in the clean stack, by up to 2.1 Å: in charge −1, −2, −3 and −4, Si13. The energies and levels of such a charge include that rearrangement. In HSE06's charge −1, −2, −3 and −4 the defect's rebonding has left C15 short of a bond, about 4 Å away and 1.2 Å into the 4H-SiC from interface 2, 4H-SiC(1-100) under SiO₂. In charge −1 an unpaired electron is centred there. In HSE06's charge −1, −2, −3 and −4 the defect's rebonding has left C27 short of a bond, about 5 Å away and 2.2 Å into the 4H-SiC from interface 2, 4H-SiC(1-100) under SiO₂. In charge −1 and −2 an unpaired electron is centred there. A carrier on such an atom counts as staying at the defect, but the place given and the model of the images don't follow it there. A cell of twice the area moves HSE06's energy of charge −3 by -0.27 eV and −4 by -0.44 eV, so the values aren't converged to better than that.", "HSE06": 1.8, "HISS": 2.08, "TASK": 1.62, "r²SCAN": 1.43}, {"member": "2.1 Å into the 4H-SiC from interface 2, 4H-SiC(1-100) under SiO₂ (at Si29, which was bonded to four C)", "note": "In HSE06's charge +2, +1 and 0 a neighbouring C has moved into the vacant site and left its own, which makes another defect. So a level between such a charge and another joins two different defects. In HSE06 these atoms have left their sites in the clean stack, by up to 2.9 Å: in charge +2, +1 and 0, O224. The energies and levels of such a charge include that rearrangement.", "HSE06": 2.48, "HISS": 2.95, "TASK": 2.17, "r²SCAN": 2.14}, {"member": "3.8 Å into the 4H-SiC from interface 2, 4H-SiC(1-100) under SiO₂ (at Si45, which was bonded to four C)", "note": "In HSE06's charge +2, +1 and 0 a neighbouring C has moved into the vacant site and left its own, which makes another defect. So a level between such a charge and another joins two different defects.", "HSE06": 1.89, "HISS": 2.19, "TASK": 1.72, "r²SCAN": 1.51}, {"member": "5.6 Å into the 4H-SiC from interface 2, 4H-SiC(1-100) under SiO₂ (at Si65, which was bonded to four C)", "note": "In HSE06 these two charges are never the lowest together. In HSE06's charge +2, +1 and 0 a neighbouring C has moved into the vacant site and left its own, which makes another defect. So a level between such a charge and another joins two different defects.", "HSE06": 2.08, "HISS": 2.43, "TASK": 1.87, "r²SCAN": 1.67}], "agreement": {"margin": 0.05, "HISS against HSE06": {"on_each_member's_sign": {"agree": 5, "disagree": 0}, "on_each_pair's_order": {"agree": 8, "disagree": 1, "too_close_to_tell": 1}, "mean_difference": 0.37, "mean_absolute_difference_as_percent_of_the_mean_size": 18.5, "mean_absolute_difference_in_changes_between_members_as_percent_of_their_mean_size": 30.1}, "TASK against HSE06": {"on_each_member's_sign": {"agree": 5, "disagree": 0}, "on_each_pair's_order": {"agree": 10, "disagree": 0}, "mean_difference": -0.244, "mean_absolute_difference_as_percent_of_the_mean_size": 12.2, "mean_absolute_difference_in_changes_between_members_as_percent_of_their_mean_size": 27.8}, "r²SCAN against HSE06": {"on_each_member's_sign": {"agree": 5, "disagree": 0}, "on_each_pair's_order": {"agree": 10, "disagree": 0}, "mean_difference": -0.386, "mean_absolute_difference_as_percent_of_the_mean_size": 19.3, "mean_absolute_difference_in_changes_between_members_as_percent_of_their_mean_size": 12.5}}}, {"quantity": "the level 0/−1, in eV over the valence edge of 4H-SiC", "methods_and_checks": ["Plane-wave PAW DFT, with waves that fade out about a cutoff of 510 eV and end at 561, the one k-point (¼, ¼, ¼) and 0.01 eV of Gaussian smearing. The meta-GGA r²SCAN and the screened hybrid HSE06 each relaxed all the atoms, at a fixed lattice. Each cell is a periodic stack of 200 to 350 atoms or so, and a charge's images are corrected for in a model of layered dielectrics. Each charge has the lowest form that a search found near that site with the charge kept at the defect. Where a level lies outside the stack's gap, one of its charges is only metastable, and may lie several eV over a form that gives its carrier to the bands. A layer's band edges are calculated apart, in the same functional on a k-mesh, and lined up by the potential at its inner atoms. They are the bulk material's, and lack a thin layer's confinement, though a monolayer's are those of the lone sheet. A crystal's have r²SCAN's shift from spin–orbit coupling, which nothing else has, and a glass's lie in the tails of its bands. Against 10 measured levels of dangling bonds at Si and SiC under SiO₂, HSE06 was 0.58 eV off on average (28% of the gap). That failed our check, as it did no better between like cases than predicting no change. On Si its +1/0 levels were on average 0.31 eV too low (28%), and its 0/−1 levels 0.13 eV too high (12%). On SiC those of a C adatom over a second-layer C, which may not be the measured centre, were 2.01 eV too high (62%). On the hollow site, which was tried afterwards, its +1/0 level was 0.43 eV too low (13%), and its 0/−1 level 0.92 eV too high (28%). Against 46 measured levels of main-group defects in bulk crystals, placed in the middle of such stacks' channels, HSE06 gave a value for 43, and was 0.13 eV off on average (7% of the gap). That missed our marks, but beat predicting no change between like cases. Against 24 measured levels of transition metals placed likewise, HSE06 was 0.18 eV off on average (13% of the gap). That passed our check. Against 9 measured levels in insulators, which are less surely assigned, HSE06 gave a value for 7, and was 0.54 eV off on average (8% of the insulator's calculated gap), mostly too low. That missed our marks, but beat predicting no change between like cases. Against 36 measured valence offsets at insulators, HSE06 was 0.73 eV off on average (36% of their size), mostly too low. That missed our marks, but beat predicting no change between like cases. HSE06's isotropic hyperfine couplings were a median of 22% from 9 measured ones. That missed our marks, but beat predicting no change between like cases."], "members": [{"member": "0.2 Å into the 4H-SiC from interface 2, 4H-SiC(1-100) under SiO₂ (at Si3, which was bonded to three C and one O)", "note": "In HSE06 these two charges are never the lowest together. In HSE06's charge +2, +1 and 0 a neighbouring C has moved into the vacant site and left its own, which makes another defect. So a level between such a charge and another joins two different defects.", "HSE06": 2.4, "HISS": 2.09, "TASK": 1.03, "r²SCAN": 1.5}, {"member": "1.1 Å into the 4H-SiC from interface 2, 4H-SiC(1-100) under SiO₂ (at Si14, which was bonded to three C and one O)", "note": "In HSE06 these two charges are never the lowest together. In HSE06's charge +2, +1 and 0 a neighbouring C has moved into the vacant site and left its own, which makes another defect. So a level between such a charge and another joins two different defects. In HSE06 these atoms have left their sites in the clean stack, by up to 2.1 Å: in charge −1, −2, −3 and −4, Si13. The energies and levels of such a charge include that rearrangement. In HSE06's charge −1, −2, −3 and −4 the defect's rebonding has left C15 short of a bond, about 4 Å away and 1.2 Å into the 4H-SiC from interface 2, 4H-SiC(1-100) under SiO₂. In charge −1 an unpaired electron is centred there. In HSE06's charge −1, −2, −3 and −4 the defect's rebonding has left C27 short of a bond, about 5 Å away and 2.2 Å into the 4H-SiC from interface 2, 4H-SiC(1-100) under SiO₂. In charge −1 and −2 an unpaired electron is centred there. A carrier on such an atom counts as staying at the defect, but the place given and the model of the images don't follow it there. A cell of twice the area moves HSE06's energy of charge −3 by -0.27 eV and −4 by -0.44 eV, so the values aren't converged to better than that.", "HSE06": 2.54, "HISS": 2.64, "TASK": 1.16, "r²SCAN": 1.52}, {"member": "2.1 Å into the 4H-SiC from interface 2, 4H-SiC(1-100) under SiO₂ (at Si29, which was bonded to four C)", "note": "In HSE06 these two charges are never the lowest together. In HSE06's charge +2, +1 and 0 a neighbouring C has moved into the vacant site and left its own, which makes another defect. So a level between such a charge and another joins two different defects. In HSE06 these atoms have left their sites in the clean stack, by up to 2.9 Å: in charge +2, +1 and 0, O224. The energies and levels of such a charge include that rearrangement.", "HSE06": 3.31, "HISS": 3.37, "TASK": 1.86, "r²SCAN": 2.22}, {"member": "3.8 Å into the 4H-SiC from interface 2, 4H-SiC(1-100) under SiO₂ (at Si45, which was bonded to four C)", "note": "In HSE06 these two charges are never the lowest together. In HSE06's charge +2, +1 and 0 a neighbouring C has moved into the vacant site and left its own, which makes another defect. So a level between such a charge and another joins two different defects.", "HSE06": 2.45, "HISS": 2.44, "TASK": 1.2, "r²SCAN": 1.52}, {"member": "5.6 Å into the 4H-SiC from interface 2, 4H-SiC(1-100) under SiO₂ (at Si65, which was bonded to four C)", "note": "In HSE06 these two charges are never the lowest together. In HSE06's charge +2, +1 and 0 a neighbouring C has moved into the vacant site and left its own, which makes another defect. So a level between such a charge and another joins two different defects.", "HSE06": 2.06, "HISS": 2.0, "TASK": 0.89, "r²SCAN": 1.18}], "agreement": {"margin": 0.05, "HISS against HSE06": {"on_each_member's_sign": {"agree": 5, "disagree": 0}, "on_each_pair's_order": {"agree": 9, "disagree": 0, "too_close_to_tell": 1}, "mean_difference": -0.044, "mean_absolute_difference_as_percent_of_the_mean_size": 4.2, "mean_absolute_difference_in_changes_between_members_as_percent_of_their_mean_size": 35.6}, "TASK against HSE06": {"on_each_member's_sign": {"agree": 5, "disagree": 0}, "on_each_pair's_order": {"agree": 8, "disagree": 0, "too_close_to_tell": 2}, "mean_difference": -1.32, "mean_absolute_difference_as_percent_of_the_mean_size": 51.9, "mean_absolute_difference_in_changes_between_members_as_percent_of_their_mean_size": 26.1}, "r²SCAN against HSE06": {"on_each_member's_sign": {"agree": 5, "disagree": 0}, "on_each_pair's_order": {"agree": 7, "disagree": 0, "too_close_to_tell": 3}, "mean_difference": -0.964, "mean_absolute_difference_as_percent_of_the_mean_size": 37.8, "mean_absolute_difference_in_changes_between_members_as_percent_of_their_mean_size": 20.5}}}, {"quantity": "the level 0/−2, in eV over the valence edge of 4H-SiC", "methods_and_checks": ["Plane-wave PAW DFT, with waves that fade out about a cutoff of 510 eV and end at 561, the one k-point (¼, ¼, ¼) and 0.01 eV of Gaussian smearing. The meta-GGA r²SCAN and the screened hybrid HSE06 each relaxed all the atoms, at a fixed lattice. Each cell is a periodic stack of 200 to 350 atoms or so, and a charge's images are corrected for in a model of layered dielectrics. Each charge has the lowest form that a search found near that site with the charge kept at the defect. Where a level lies outside the stack's gap, one of its charges is only metastable, and may lie several eV over a form that gives its carrier to the bands. A layer's band edges are calculated apart, in the same functional on a k-mesh, and lined up by the potential at its inner atoms. They are the bulk material's, and lack a thin layer's confinement, though a monolayer's are those of the lone sheet. A crystal's have r²SCAN's shift from spin–orbit coupling, which nothing else has, and a glass's lie in the tails of its bands. Against 10 measured levels of dangling bonds at Si and SiC under SiO₂, HSE06 was 0.58 eV off on average (28% of the gap). That failed our check, as it did no better between like cases than predicting no change. On Si its +1/0 levels were on average 0.31 eV too low (28%), and its 0/−1 levels 0.13 eV too high (12%). On SiC those of a C adatom over a second-layer C, which may not be the measured centre, were 2.01 eV too high (62%). On the hollow site, which was tried afterwards, its +1/0 level was 0.43 eV too low (13%), and its 0/−1 level 0.92 eV too high (28%). Against 46 measured levels of main-group defects in bulk crystals, placed in the middle of such stacks' channels, HSE06 gave a value for 43, and was 0.13 eV off on average (7% of the gap). That missed our marks, but beat predicting no change between like cases. Against 24 measured levels of transition metals placed likewise, HSE06 was 0.18 eV off on average (13% of the gap). That passed our check. Against 9 measured levels in insulators, which are less surely assigned, HSE06 gave a value for 7, and was 0.54 eV off on average (8% of the insulator's calculated gap), mostly too low. That missed our marks, but beat predicting no change between like cases. Against 36 measured valence offsets at insulators, HSE06 was 0.73 eV off on average (36% of their size), mostly too low. That missed our marks, but beat predicting no change between like cases. HSE06's isotropic hyperfine couplings were a median of 22% from 9 measured ones. That missed our marks, but beat predicting no change between like cases."], "members": [{"member": "0.2 Å into the 4H-SiC from interface 2, 4H-SiC(1-100) under SiO₂ (at Si3, which was bonded to three C and one O)", "note": "In HSE06's charge +2, +1 and 0 a neighbouring C has moved into the vacant site and left its own, which makes another defect. So a level between such a charge and another joins two different defects.", "HSE06": 2.3, "HISS": 2.4, "TASK": 1.39, "r²SCAN": 1.65}, {"member": "1.1 Å into the 4H-SiC from interface 2, 4H-SiC(1-100) under SiO₂ (at Si14, which was bonded to three C and one O)", "note": "In HSE06's charge +2, +1 and 0 a neighbouring C has moved into the vacant site and left its own, which makes another defect. So a level between such a charge and another joins two different defects. In HSE06 these atoms have left their sites in the clean stack, by up to 2.1 Å: in charge −1, −2, −3 and −4, Si13. The energies and levels of such a charge include that rearrangement. In HSE06's charge −1, −2, −3 and −4 the defect's rebonding has left C15 short of a bond, about 4 Å away and 1.2 Å into the 4H-SiC from interface 2, 4H-SiC(1-100) under SiO₂. In charge −1 an unpaired electron is centred there. In HSE06's charge −1, −2, −3 and −4 the defect's rebonding has left C27 short of a bond, about 5 Å away and 2.2 Å into the 4H-SiC from interface 2, 4H-SiC(1-100) under SiO₂. In charge −1 and −2 an unpaired electron is centred there. A carrier on such an atom counts as staying at the defect, but the place given and the model of the images don't follow it there. A cell of twice the area moves HSE06's energy of charge −3 by -0.27 eV and −4 by -0.44 eV, so the values aren't converged to better than that.", "HSE06": 2.4, "HISS": 2.67, "TASK": 1.52, "r²SCAN": 1.72}, {"member": "2.1 Å into the 4H-SiC from interface 2, 4H-SiC(1-100) under SiO₂ (at Si29, which was bonded to four C)", "note": "In HSE06's charge +2, +1 and 0 a neighbouring C has moved into the vacant site and left its own, which makes another defect. So a level between such a charge and another joins two different defects. In HSE06 these atoms have left their sites in the clean stack, by up to 2.9 Å: in charge +2, +1 and 0, O224. The energies and levels of such a charge include that rearrangement.", "HSE06": 2.98, "HISS": 3.23, "TASK": 2.05, "r²SCAN": 2.25}, {"member": "3.8 Å into the 4H-SiC from interface 2, 4H-SiC(1-100) under SiO₂ (at Si45, which was bonded to four C)", "note": "In HSE06's charge +2, +1 and 0 a neighbouring C has moved into the vacant site and left its own, which makes another defect. So a level between such a charge and another joins two different defects.", "HSE06": 2.43, "HISS": 2.65, "TASK": 1.59, "r²SCAN": 1.76}], "agreement": {"margin": 0.05, "HISS against HSE06": {"on_each_member's_sign": {"agree": 4, "disagree": 0}, "on_each_pair's_order": {"agree": 5, "disagree": 0, "too_close_to_tell": 1}, "mean_difference": 0.21, "mean_absolute_difference_as_percent_of_the_mean_size": 8.3, "mean_absolute_difference_in_changes_between_members_as_percent_of_their_mean_size": 26.1}, "TASK against HSE06": {"on_each_member's_sign": {"agree": 4, "disagree": 0}, "on_each_pair's_order": {"agree": 5, "disagree": 0, "too_close_to_tell": 1}, "mean_difference": -0.89, "mean_absolute_difference_as_percent_of_the_mean_size": 35.2, "mean_absolute_difference_in_changes_between_members_as_percent_of_their_mean_size": 14.5}, "r²SCAN against HSE06": {"on_each_member's_sign": {"agree": 4, "disagree": 0}, "on_each_pair's_order": {"agree": 5, "disagree": 0, "too_close_to_tell": 1}, "mean_difference": -0.682, "mean_absolute_difference_as_percent_of_the_mean_size": 27.0, "mean_absolute_difference_in_changes_between_members_as_percent_of_their_mean_size": 12.1}}}, {"quantity": "the level −1/−2, in eV over the valence edge of 4H-SiC", "methods_and_checks": ["Plane-wave PAW DFT, with waves that fade out about a cutoff of 510 eV and end at 561, the one k-point (¼, ¼, ¼) and 0.01 eV of Gaussian smearing. The meta-GGA r²SCAN and the screened hybrid HSE06 each relaxed all the atoms, at a fixed lattice. Each cell is a periodic stack of 200 to 350 atoms or so, and a charge's images are corrected for in a model of layered dielectrics. Each charge has the lowest form that a search found near that site with the charge kept at the defect. Where a level lies outside the stack's gap, one of its charges is only metastable, and may lie several eV over a form that gives its carrier to the bands. A layer's band edges are calculated apart, in the same functional on a k-mesh, and lined up by the potential at its inner atoms. They are the bulk material's, and lack a thin layer's confinement, though a monolayer's are those of the lone sheet. A crystal's have r²SCAN's shift from spin–orbit coupling, which nothing else has, and a glass's lie in the tails of its bands. Against 10 measured levels of dangling bonds at Si and SiC under SiO₂, HSE06 was 0.58 eV off on average (28% of the gap). That failed our check, as it did no better between like cases than predicting no change. On Si its +1/0 levels were on average 0.31 eV too low (28%), and its 0/−1 levels 0.13 eV too high (12%). On SiC those of a C adatom over a second-layer C, which may not be the measured centre, were 2.01 eV too high (62%). On the hollow site, which was tried afterwards, its +1/0 level was 0.43 eV too low (13%), and its 0/−1 level 0.92 eV too high (28%). Against 46 measured levels of main-group defects in bulk crystals, placed in the middle of such stacks' channels, HSE06 gave a value for 43, and was 0.13 eV off on average (7% of the gap). That missed our marks, but beat predicting no change between like cases. Against 24 measured levels of transition metals placed likewise, HSE06 was 0.18 eV off on average (13% of the gap). That passed our check. Against 9 measured levels in insulators, which are less surely assigned, HSE06 gave a value for 7, and was 0.54 eV off on average (8% of the insulator's calculated gap), mostly too low. That missed our marks, but beat predicting no change between like cases. Against 36 measured valence offsets at insulators, HSE06 was 0.73 eV off on average (36% of their size), mostly too low. That missed our marks, but beat predicting no change between like cases. HSE06's isotropic hyperfine couplings were a median of 22% from 9 measured ones. That missed our marks, but beat predicting no change between like cases."], "members": [{"member": "0.2 Å into the 4H-SiC from interface 2, 4H-SiC(1-100) under SiO₂ (at Si3, which was bonded to three C and one O)", "note": "In HSE06 these two charges are never the lowest together. In HSE06's charge +2, +1 and 0 a neighbouring C has moved into the vacant site and left its own, which makes another defect. So a level between such a charge and another joins two different defects.", "HSE06": 2.2, "HISS": 2.71, "TASK": 1.75, "r²SCAN": 1.81}, {"member": "1.1 Å into the 4H-SiC from interface 2, 4H-SiC(1-100) under SiO₂ (at Si14, which was bonded to three C and one O)", "note": "In HSE06 these two charges are never the lowest together. In HSE06's charge +2, +1 and 0 a neighbouring C has moved into the vacant site and left its own, which makes another defect. So a level between such a charge and another joins two different defects. In HSE06 these atoms have left their sites in the clean stack, by up to 2.1 Å: in charge −1, −2, −3 and −4, Si13. The energies and levels of such a charge include that rearrangement. In HSE06's charge −1, −2, −3 and −4 the defect's rebonding has left C15 short of a bond, about 4 Å away and 1.2 Å into the 4H-SiC from interface 2, 4H-SiC(1-100) under SiO₂. In charge −1 an unpaired electron is centred there. In HSE06's charge −1, −2, −3 and −4 the defect's rebonding has left C27 short of a bond, about 5 Å away and 2.2 Å into the 4H-SiC from interface 2, 4H-SiC(1-100) under SiO₂. In charge −1 and −2 an unpaired electron is centred there. A carrier on such an atom counts as staying at the defect, but the place given and the model of the images don't follow it there. A cell of twice the area moves HSE06's energy of charge −3 by -0.27 eV and −4 by -0.44 eV, so the values aren't converged to better than that.", "HSE06": 2.27, "HISS": 2.7, "TASK": 1.89, "r²SCAN": 1.92}, {"member": "2.1 Å into the 4H-SiC from interface 2, 4H-SiC(1-100) under SiO₂ (at Si29, which was bonded to four C)", "note": "In HSE06 these two charges are never the lowest together. In HSE06's charge +2, +1 and 0 a neighbouring C has moved into the vacant site and left its own, which makes another defect. So a level between such a charge and another joins two different defects. In HSE06 these atoms have left their sites in the clean stack, by up to 2.9 Å: in charge +2, +1 and 0, O224. The energies and levels of such a charge include that rearrangement.", "HSE06": 2.65, "HISS": 3.08, "TASK": 2.23, "r²SCAN": 2.27}, {"member": "3.8 Å into the 4H-SiC from interface 2, 4H-SiC(1-100) under SiO₂ (at Si45, which was bonded to four C)", "note": "In HSE06 these two charges are never the lowest together. In HSE06's charge +2, +1 and 0 a neighbouring C has moved into the vacant site and left its own, which makes another defect. So a level between such a charge and another joins two different defects.", "HSE06": 2.41, "HISS": 2.87, "TASK": 1.98, "r²SCAN": 2.01}, {"member": "5.6 Å into the 4H-SiC from interface 2, 4H-SiC(1-100) under SiO₂ (at Si65, which was bonded to four C)", "note": "In HSE06's charge +2, +1 and 0 a neighbouring C has moved into the vacant site and left its own, which makes another defect. So a level between such a charge and another joins two different defects.", "HSE06": 2.48, "HISS": 2.93, "TASK": 2.03, "r²SCAN": 2.08}], "agreement": {"margin": 0.05, "HISS against HSE06": {"on_each_member's_sign": {"agree": 5, "disagree": 0}, "on_each_pair's_order": {"agree": 9, "disagree": 0, "too_close_to_tell": 1}, "mean_difference": 0.456, "mean_absolute_difference_as_percent_of_the_mean_size": 19.0, "mean_absolute_difference_in_changes_between_members_as_percent_of_their_mean_size": 17.1}, "TASK against HSE06": {"on_each_member's_sign": {"agree": 5, "disagree": 0}, "on_each_pair's_order": {"agree": 9, "disagree": 0, "too_close_to_tell": 1}, "mean_difference": -0.426, "mean_absolute_difference_as_percent_of_the_mean_size": 17.7, "mean_absolute_difference_in_changes_between_members_as_percent_of_their_mean_size": 15.3}, "r²SCAN against HSE06": {"on_each_member's_sign": {"agree": 5, "disagree": 0}, "on_each_pair's_order": {"agree": 10, "disagree": 0}, "mean_difference": -0.384, "mean_absolute_difference_as_percent_of_the_mean_size": 16.0, "mean_absolute_difference_in_changes_between_members_as_percent_of_their_mean_size": 10.8}}}, {"quantity": "the level −2/−3, in eV over the valence edge of 4H-SiC", "methods_and_checks": ["Plane-wave PAW DFT, with waves that fade out about a cutoff of 510 eV and end at 561, the one k-point (¼, ¼, ¼) and 0.01 eV of Gaussian smearing. The meta-GGA r²SCAN and the screened hybrid HSE06 each relaxed all the atoms, at a fixed lattice. Each cell is a periodic stack of 200 to 350 atoms or so, and a charge's images are corrected for in a model of layered dielectrics. Each charge has the lowest form that a search found near that site with the charge kept at the defect. Where a level lies outside the stack's gap, one of its charges is only metastable, and may lie several eV over a form that gives its carrier to the bands. A layer's band edges are calculated apart, in the same functional on a k-mesh, and lined up by the potential at its inner atoms. They are the bulk material's, and lack a thin layer's confinement, though a monolayer's are those of the lone sheet. A crystal's have r²SCAN's shift from spin–orbit coupling, which nothing else has, and a glass's lie in the tails of its bands. Against 10 measured levels of dangling bonds at Si and SiC under SiO₂, HSE06 was 0.58 eV off on average (28% of the gap). That failed our check, as it did no better between like cases than predicting no change. On Si its +1/0 levels were on average 0.31 eV too low (28%), and its 0/−1 levels 0.13 eV too high (12%). On SiC those of a C adatom over a second-layer C, which may not be the measured centre, were 2.01 eV too high (62%). On the hollow site, which was tried afterwards, its +1/0 level was 0.43 eV too low (13%), and its 0/−1 level 0.92 eV too high (28%). Against 46 measured levels of main-group defects in bulk crystals, placed in the middle of such stacks' channels, HSE06 gave a value for 43, and was 0.13 eV off on average (7% of the gap). That missed our marks, but beat predicting no change between like cases. Against 24 measured levels of transition metals placed likewise, HSE06 was 0.18 eV off on average (13% of the gap). That passed our check. Against 9 measured levels in insulators, which are less surely assigned, HSE06 gave a value for 7, and was 0.54 eV off on average (8% of the insulator's calculated gap), mostly too low. That missed our marks, but beat predicting no change between like cases. Against 36 measured valence offsets at insulators, HSE06 was 0.73 eV off on average (36% of their size), mostly too low. That missed our marks, but beat predicting no change between like cases. HSE06's isotropic hyperfine couplings were a median of 22% from 9 measured ones. That missed our marks, but beat predicting no change between like cases."], "members": [{"member": "0.2 Å into the 4H-SiC from interface 2, 4H-SiC(1-100) under SiO₂ (at Si3, which was bonded to three C and one O)", "note": "In HSE06's charge +2, +1 and 0 a neighbouring C has moved into the vacant site and left its own, which makes another defect. So a level between such a charge and another joins two different defects.", "HSE06": 3.15, "HISS": 3.61, "TASK": 2.75, "r²SCAN": 2.78}, {"member": "1.1 Å into the 4H-SiC from interface 2, 4H-SiC(1-100) under SiO₂ (at Si14, which was bonded to three C and one O)", "note": "In HSE06's charge +2, +1 and 0 a neighbouring C has moved into the vacant site and left its own, which makes another defect. So a level between such a charge and another joins two different defects. In HSE06 these atoms have left their sites in the clean stack, by up to 2.1 Å: in charge −1, −2, −3 and −4, Si13. The energies and levels of such a charge include that rearrangement. In HSE06's charge −1, −2, −3 and −4 the defect's rebonding has left C15 short of a bond, about 4 Å away and 1.2 Å into the 4H-SiC from interface 2, 4H-SiC(1-100) under SiO₂. In charge −1 an unpaired electron is centred there. In HSE06's charge −1, −2, −3 and −4 the defect's rebonding has left C27 short of a bond, about 5 Å away and 2.2 Å into the 4H-SiC from interface 2, 4H-SiC(1-100) under SiO₂. In charge −1 and −2 an unpaired electron is centred there. A carrier on such an atom counts as staying at the defect, but the place given and the model of the images don't follow it there. A cell of twice the area moves HSE06's energy of charge −3 by -0.27 eV and −4 by -0.44 eV, so the values aren't converged to better than that.", "HSE06": 2.85, "HISS": 3.32, "TASK": 2.48, "r²SCAN": 2.49}, {"member": "2.1 Å into the 4H-SiC from interface 2, 4H-SiC(1-100) under SiO₂ (at Si29, which was bonded to four C)", "note": "In HSE06's charge +2, +1 and 0 a neighbouring C has moved into the vacant site and left its own, which makes another defect. So a level between such a charge and another joins two different defects. In HSE06 these atoms have left their sites in the clean stack, by up to 2.9 Å: in charge +2, +1 and 0, O224. The energies and levels of such a charge include that rearrangement.", "HSE06": 3.17, "HISS": 3.65, "TASK": 2.81, "r²SCAN": 2.79}, {"member": "3.8 Å into the 4H-SiC from interface 2, 4H-SiC(1-100) under SiO₂ (at Si45, which was bonded to four C)", "note": "In HSE06's charge +2, +1 and 0 a neighbouring C has moved into the vacant site and left its own, which makes another defect. So a level between such a charge and another joins two different defects.", "HSE06": 2.87, "HISS": 3.28, "TASK": 2.53, "r²SCAN": 2.51}, {"member": "5.6 Å into the 4H-SiC from interface 2, 4H-SiC(1-100) under SiO₂ (at Si65, which was bonded to four C)", "note": "In HSE06's charge +2, +1 and 0 a neighbouring C has moved into the vacant site and left its own, which makes another defect. So a level between such a charge and another joins two different defects.", "HSE06": 2.84, "HISS": 3.29, "TASK": 2.48, "r²SCAN": 2.48}], "agreement": {"margin": 0.05, "HISS against HSE06": {"on_each_member's_sign": {"agree": 5, "disagree": 0}, "on_each_pair's_order": {"agree": 6, "disagree": 0, "too_close_to_tell": 4}, "mean_difference": 0.454, "mean_absolute_difference_as_percent_of_the_mean_size": 15.3, "mean_absolute_difference_in_changes_between_members_as_percent_of_their_mean_size": 16.7}, "TASK against HSE06": {"on_each_member's_sign": {"agree": 5, "disagree": 0}, "on_each_pair's_order": {"agree": 6, "disagree": 0, "too_close_to_tell": 4}, "mean_difference": -0.366, "mean_absolute_difference_as_percent_of_the_mean_size": 12.3, "mean_absolute_difference_in_changes_between_members_as_percent_of_their_mean_size": 13.5}, "r²SCAN against HSE06": {"on_each_member's_sign": {"agree": 5, "disagree": 0}, "on_each_pair's_order": {"agree": 6, "disagree": 0, "too_close_to_tell": 4}, "mean_difference": -0.366, "mean_absolute_difference_as_percent_of_the_mean_size": 12.3, "mean_absolute_difference_in_changes_between_members_as_percent_of_their_mean_size": 5.2}}}, {"quantity": "the level −3/−4, in eV over the valence edge of 4H-SiC", "methods_and_checks": ["Plane-wave PAW DFT, with waves that fade out about a cutoff of 510 eV and end at 561, the one k-point (¼, ¼, ¼) and 0.01 eV of Gaussian smearing. The meta-GGA r²SCAN and the screened hybrid HSE06 each relaxed all the atoms, at a fixed lattice. Each cell is a periodic stack of 200 to 350 atoms or so, and a charge's images are corrected for in a model of layered dielectrics. Each charge has the lowest form that a search found near that site with the charge kept at the defect. Where a level lies outside the stack's gap, one of its charges is only metastable, and may lie several eV over a form that gives its carrier to the bands. A layer's band edges are calculated apart, in the same functional on a k-mesh, and lined up by the potential at its inner atoms. They are the bulk material's, and lack a thin layer's confinement, though a monolayer's are those of the lone sheet. A crystal's have r²SCAN's shift from spin–orbit coupling, which nothing else has, and a glass's lie in the tails of its bands. Against 10 measured levels of dangling bonds at Si and SiC under SiO₂, HSE06 was 0.58 eV off on average (28% of the gap). That failed our check, as it did no better between like cases than predicting no change. On Si its +1/0 levels were on average 0.31 eV too low (28%), and its 0/−1 levels 0.13 eV too high (12%). On SiC those of a C adatom over a second-layer C, which may not be the measured centre, were 2.01 eV too high (62%). On the hollow site, which was tried afterwards, its +1/0 level was 0.43 eV too low (13%), and its 0/−1 level 0.92 eV too high (28%). Against 46 measured levels of main-group defects in bulk crystals, placed in the middle of such stacks' channels, HSE06 gave a value for 43, and was 0.13 eV off on average (7% of the gap). That missed our marks, but beat predicting no change between like cases. Against 24 measured levels of transition metals placed likewise, HSE06 was 0.18 eV off on average (13% of the gap). That passed our check. Against 9 measured levels in insulators, which are less surely assigned, HSE06 gave a value for 7, and was 0.54 eV off on average (8% of the insulator's calculated gap), mostly too low. That missed our marks, but beat predicting no change between like cases. Against 36 measured valence offsets at insulators, HSE06 was 0.73 eV off on average (36% of their size), mostly too low. That missed our marks, but beat predicting no change between like cases. HSE06's isotropic hyperfine couplings were a median of 22% from 9 measured ones. That missed our marks, but beat predicting no change between like cases."], "members": [{"member": "0.2 Å into the 4H-SiC from interface 2, 4H-SiC(1-100) under SiO₂ (at Si3, which was bonded to three C and one O)", "note": "In HSE06's charge +2, +1 and 0 a neighbouring C has moved into the vacant site and left its own, which makes another defect. So a level between such a charge and another joins two different defects.", "HSE06": 3.7, "HISS": 4.22, "TASK": 3.37, "r²SCAN": 3.3}, {"member": "1.1 Å into the 4H-SiC from interface 2, 4H-SiC(1-100) under SiO₂ (at Si14, which was bonded to three C and one O)", "note": "In HSE06's charge +2, +1 and 0 a neighbouring C has moved into the vacant site and left its own, which makes another defect. So a level between such a charge and another joins two different defects. In HSE06 these atoms have left their sites in the clean stack, by up to 2.1 Å: in charge −1, −2, −3 and −4, Si13. The energies and levels of such a charge include that rearrangement. In HSE06's charge −1, −2, −3 and −4 the defect's rebonding has left C15 short of a bond, about 4 Å away and 1.2 Å into the 4H-SiC from interface 2, 4H-SiC(1-100) under SiO₂. In charge −1 an unpaired electron is centred there. In HSE06's charge −1, −2, −3 and −4 the defect's rebonding has left C27 short of a bond, about 5 Å away and 2.2 Å into the 4H-SiC from interface 2, 4H-SiC(1-100) under SiO₂. In charge −1 and −2 an unpaired electron is centred there. A carrier on such an atom counts as staying at the defect, but the place given and the model of the images don't follow it there. A cell of twice the area moves HSE06's energy of charge −3 by -0.27 eV and −4 by -0.44 eV, so the values aren't converged to better than that.", "HSE06": 3.88, "HISS": 4.32, "TASK": 3.57, "r²SCAN": 3.5}, {"member": "3.8 Å into the 4H-SiC from interface 2, 4H-SiC(1-100) under SiO₂ (at Si45, which was bonded to four C)", "note": "In HSE06's charge +2, +1 and 0 a neighbouring C has moved into the vacant site and left its own, which makes another defect. So a level between such a charge and another joins two different defects.", "HSE06": 3.33, "HISS": 3.82, "TASK": 3.0, "r²SCAN": 2.96}, {"member": "5.6 Å into the 4H-SiC from interface 2, 4H-SiC(1-100) under SiO₂ (at Si65, which was bonded to four C)", "note": "In HSE06's charge +2, +1 and 0 a neighbouring C has moved into the vacant site and left its own, which makes another defect. So a level between such a charge and another joins two different defects.", "HSE06": 3.35, "HISS": 3.84, "TASK": 3.02, "r²SCAN": 2.96}], "agreement": {"margin": 0.05, "HISS against HSE06": {"on_each_member's_sign": {"agree": 4, "disagree": 0}, "on_each_pair's_order": {"agree": 5, "disagree": 0, "too_close_to_tell": 1}, "mean_difference": 0.485, "mean_absolute_difference_as_percent_of_the_mean_size": 13.6, "mean_absolute_difference_in_changes_between_members_as_percent_of_their_mean_size": 12.0}, "TASK against HSE06": {"on_each_member's_sign": {"agree": 4, "disagree": 0}, "on_each_pair's_order": {"agree": 5, "disagree": 0, "too_close_to_tell": 1}, "mean_difference": -0.325, "mean_absolute_difference_as_percent_of_the_mean_size": 9.1, "mean_absolute_difference_in_changes_between_members_as_percent_of_their_mean_size": 3.0}, "r²SCAN against HSE06": {"on_each_member's_sign": {"agree": 4, "disagree": 0}, "on_each_pair's_order": {"agree": 5, "disagree": 0, "too_close_to_tell": 1}, "mean_difference": -0.385, "mean_absolute_difference_as_percent_of_the_mean_size": 10.8, "mean_absolute_difference_in_changes_between_members_as_percent_of_their_mean_size": 5.0}}}, {"quantity": "the formation energy of charge +2, in eV, with atoms exchanged with their elements and the Fermi level at the valence edge of 4H-SiC", "methods_and_checks": ["Plane-wave PAW DFT, with waves that fade out about a cutoff of 510 eV and end at 561, the one k-point (¼, ¼, ¼) and 0.01 eV of Gaussian smearing. The meta-GGA r²SCAN and the screened hybrid HSE06 each relaxed all the atoms, at a fixed lattice. Each cell is a periodic stack of 200 to 350 atoms or so, and a charge's images are corrected for in a model of layered dielectrics. Each charge has the lowest form that a search found near that site with the charge kept at the defect. Where a level lies outside the stack's gap, one of its charges is only metastable, and may lie several eV over a form that gives its carrier to the bands. A layer's band edges are calculated apart, in the same functional on a k-mesh, and lined up by the potential at its inner atoms. They are the bulk material's, and lack a thin layer's confinement, though a monolayer's are those of the lone sheet. A crystal's have r²SCAN's shift from spin–orbit coupling, which nothing else has, and a glass's lie in the tails of its bands. Against 10 measured levels of dangling bonds at Si and SiC under SiO₂, HSE06 was 0.58 eV off on average (28% of the gap). That failed our check, as it did no better between like cases than predicting no change. On Si its +1/0 levels were on average 0.31 eV too low (28%), and its 0/−1 levels 0.13 eV too high (12%). On SiC those of a C adatom over a second-layer C, which may not be the measured centre, were 2.01 eV too high (62%). On the hollow site, which was tried afterwards, its +1/0 level was 0.43 eV too low (13%), and its 0/−1 level 0.92 eV too high (28%). Against 46 measured levels of main-group defects in bulk crystals, placed in the middle of such stacks' channels, HSE06 gave a value for 43, and was 0.13 eV off on average (7% of the gap). That missed our marks, but beat predicting no change between like cases. Against 24 measured levels of transition metals placed likewise, HSE06 was 0.18 eV off on average (13% of the gap). That passed our check. Against 9 measured levels in insulators, which are less surely assigned, HSE06 gave a value for 7, and was 0.54 eV off on average (8% of the insulator's calculated gap), mostly too low. That missed our marks, but beat predicting no change between like cases. Against 36 measured valence offsets at insulators, HSE06 was 0.73 eV off on average (36% of their size), mostly too low. That missed our marks, but beat predicting no change between like cases. HSE06's isotropic hyperfine couplings were a median of 22% from 9 measured ones. That missed our marks, but beat predicting no change between like cases."], "members": [{"member": "0.2 Å into the 4H-SiC from interface 2, 4H-SiC(1-100) under SiO₂ (at Si3, which was bonded to three C and one O)", "note": "In HSE06's charge +2, +1 and 0 a neighbouring C has moved into the vacant site and left its own, which makes another defect. So a level between such a charge and another joins two different defects.", "HSE06": 5.23, "HISS": 5.3, "r²SCAN": 6.08}, {"member": "1.1 Å into the 4H-SiC from interface 2, 4H-SiC(1-100) under SiO₂ (at Si14, which was bonded to three C and one O)", "note": "In HSE06's charge +2, +1 and 0 a neighbouring C has moved into the vacant site and left its own, which makes another defect. So a level between such a charge and another joins two different defects. In HSE06 these atoms have left their sites in the clean stack, by up to 2.1 Å: in charge −1, −2, −3 and −4, Si13. The energies and levels of such a charge include that rearrangement. In HSE06's charge −1, −2, −3 and −4 the defect's rebonding has left C15 short of a bond, about 4 Å away and 1.2 Å into the 4H-SiC from interface 2, 4H-SiC(1-100) under SiO₂. In charge −1 an unpaired electron is centred there. In HSE06's charge −1, −2, −3 and −4 the defect's rebonding has left C27 short of a bond, about 5 Å away and 2.2 Å into the 4H-SiC from interface 2, 4H-SiC(1-100) under SiO₂. In charge −1 and −2 an unpaired electron is centred there. A carrier on such an atom counts as staying at the defect, but the place given and the model of the images don't follow it there. A cell of twice the area moves HSE06's energy of charge −3 by -0.27 eV and −4 by -0.44 eV, so the values aren't converged to better than that.", "HSE06": 4.58, "HISS": 4.61, "r²SCAN": 5.44}, {"member": "2.1 Å into the 4H-SiC from interface 2, 4H-SiC(1-100) under SiO₂ (at Si29, which was bonded to four C)", "note": "In HSE06's charge +2, +1 and 0 a neighbouring C has moved into the vacant site and left its own, which makes another defect. So a level between such a charge and another joins two different defects. In HSE06 these atoms have left their sites in the clean stack, by up to 2.9 Å: in charge +2, +1 and 0, O224. The energies and levels of such a charge include that rearrangement.", "HSE06": 2.55, "HISS": 2.36, "r²SCAN": 3.43}, {"member": "3.8 Å into the 4H-SiC from interface 2, 4H-SiC(1-100) under SiO₂ (at Si45, which was bonded to four C)", "note": "In HSE06's charge +2, +1 and 0 a neighbouring C has moved into the vacant site and left its own, which makes another defect. So a level between such a charge and another joins two different defects.", "HSE06": 4.01, "HISS": 4.06, "r²SCAN": 4.75}, {"member": "5.6 Å into the 4H-SiC from interface 2, 4H-SiC(1-100) under SiO₂ (at Si65, which was bonded to four C)", "note": "In HSE06's charge +2, +1 and 0 a neighbouring C has moved into the vacant site and left its own, which makes another defect. So a level between such a charge and another joins two different defects.", "HSE06": 4.03, "HISS": 4.08, "r²SCAN": 4.77}], "agreement": {"margin": 0.05, "all methods": {"on_each_member's_sign": {"agree": 5, "disagree": 0}, "on_each_pair's_order": {"agree": 9, "disagree": 0, "too_close_to_tell": 1}}, "HISS against HSE06": {"on_each_member's_sign": {"agree": 5, "disagree": 0}, "on_each_pair's_order": {"agree": 9, "disagree": 0, "too_close_to_tell": 1}, "mean_difference": 0.002, "mean_absolute_difference_as_percent_of_the_mean_size": 1.9, "mean_absolute_difference_in_changes_between_members_as_percent_of_their_mean_size": 9.1}, "r²SCAN against HSE06": {"on_each_member's_sign": {"agree": 5, "disagree": 0}, "on_each_pair's_order": {"agree": 9, "disagree": 0, "too_close_to_tell": 1}, "mean_difference": 0.814, "mean_absolute_difference_as_percent_of_the_mean_size": 20.0, "mean_absolute_difference_in_changes_between_members_as_percent_of_their_mean_size": 6.7}}}, {"quantity": "the formation energy of charge +1, in eV, with atoms exchanged with their elements and the Fermi level at the valence edge of 4H-SiC", "methods_and_checks": ["Plane-wave PAW DFT, with waves that fade out about a cutoff of 510 eV and end at 561, the one k-point (¼, ¼, ¼) and 0.01 eV of Gaussian smearing. The meta-GGA r²SCAN and the screened hybrid HSE06 each relaxed all the atoms, at a fixed lattice. Each cell is a periodic stack of 200 to 350 atoms or so, and a charge's images are corrected for in a model of layered dielectrics. Each charge has the lowest form that a search found near that site with the charge kept at the defect. Where a level lies outside the stack's gap, one of its charges is only metastable, and may lie several eV over a form that gives its carrier to the bands. A layer's band edges are calculated apart, in the same functional on a k-mesh, and lined up by the potential at its inner atoms. They are the bulk material's, and lack a thin layer's confinement, though a monolayer's are those of the lone sheet. A crystal's have r²SCAN's shift from spin–orbit coupling, which nothing else has, and a glass's lie in the tails of its bands. Against 10 measured levels of dangling bonds at Si and SiC under SiO₂, HSE06 was 0.58 eV off on average (28% of the gap). That failed our check, as it did no better between like cases than predicting no change. On Si its +1/0 levels were on average 0.31 eV too low (28%), and its 0/−1 levels 0.13 eV too high (12%). On SiC those of a C adatom over a second-layer C, which may not be the measured centre, were 2.01 eV too high (62%). On the hollow site, which was tried afterwards, its +1/0 level was 0.43 eV too low (13%), and its 0/−1 level 0.92 eV too high (28%). Against 46 measured levels of main-group defects in bulk crystals, placed in the middle of such stacks' channels, HSE06 gave a value for 43, and was 0.13 eV off on average (7% of the gap). That missed our marks, but beat predicting no change between like cases. Against 24 measured levels of transition metals placed likewise, HSE06 was 0.18 eV off on average (13% of the gap). That passed our check. Against 9 measured levels in insulators, which are less surely assigned, HSE06 gave a value for 7, and was 0.54 eV off on average (8% of the insulator's calculated gap), mostly too low. That missed our marks, but beat predicting no change between like cases. Against 36 measured valence offsets at insulators, HSE06 was 0.73 eV off on average (36% of their size), mostly too low. That missed our marks, but beat predicting no change between like cases. HSE06's isotropic hyperfine couplings were a median of 22% from 9 measured ones. That missed our marks, but beat predicting no change between like cases."], "members": [{"member": "0.2 Å into the 4H-SiC from interface 2, 4H-SiC(1-100) under SiO₂ (at Si3, which was bonded to three C and one O)", "note": "In HSE06's charge +2, +1 and 0 a neighbouring C has moved into the vacant site and left its own, which makes another defect. So a level between such a charge and another joins two different defects.", "HSE06": 6.31, "HISS": 6.64, "r²SCAN": 6.75}, {"member": "1.1 Å into the 4H-SiC from interface 2, 4H-SiC(1-100) under SiO₂ (at Si14, which was bonded to three C and one O)", "note": "In HSE06's charge +2, +1 and 0 a neighbouring C has moved into the vacant site and left its own, which makes another defect. So a level between such a charge and another joins two different defects. In HSE06 these atoms have left their sites in the clean stack, by up to 2.1 Å: in charge −1, −2, −3 and −4, Si13. The energies and levels of such a charge include that rearrangement. In HSE06's charge −1, −2, −3 and −4 the defect's rebonding has left C15 short of a bond, about 4 Å away and 1.2 Å into the 4H-SiC from interface 2, 4H-SiC(1-100) under SiO₂. In charge −1 an unpaired electron is centred there. In HSE06's charge −1, −2, −3 and −4 the defect's rebonding has left C27 short of a bond, about 5 Å away and 2.2 Å into the 4H-SiC from interface 2, 4H-SiC(1-100) under SiO₂. In charge −1 and −2 an unpaired electron is centred there. A carrier on such an atom counts as staying at the defect, but the place given and the model of the images don't follow it there. A cell of twice the area moves HSE06's energy of charge −3 by -0.27 eV and −4 by -0.44 eV, so the values aren't converged to better than that.", "HSE06": 5.94, "HISS": 6.16, "r²SCAN": 6.38}, {"member": "2.1 Å into the 4H-SiC from interface 2, 4H-SiC(1-100) under SiO₂ (at Si29, which was bonded to four C)", "note": "In HSE06's charge +2, +1 and 0 a neighbouring C has moved into the vacant site and left its own, which makes another defect. So a level between such a charge and another joins two different defects. In HSE06 these atoms have left their sites in the clean stack, by up to 2.9 Å: in charge +2, +1 and 0, O224. The energies and levels of such a charge include that rearrangement.", "HSE06": 3.71, "HISS": 3.71, "r²SCAN": 4.2}, {"member": "3.8 Å into the 4H-SiC from interface 2, 4H-SiC(1-100) under SiO₂ (at Si45, which was bonded to four C)", "note": "In HSE06's charge +2, +1 and 0 a neighbouring C has moved into the vacant site and left its own, which makes another defect. So a level between such a charge and another joins two different defects.", "HSE06": 5.22, "HISS": 5.44, "r²SCAN": 5.59}, {"member": "5.6 Å into the 4H-SiC from interface 2, 4H-SiC(1-100) under SiO₂ (at Si65, which was bonded to four C)", "note": "In HSE06's charge +2, +1 and 0 a neighbouring C has moved into the vacant site and left its own, which makes another defect. So a level between such a charge and another joins two different defects.", "HSE06": 5.31, "HISS": 5.54, "r²SCAN": 5.67}], "agreement": {"margin": 0.05, "all methods": {"on_each_member's_sign": {"agree": 5, "disagree": 0}, "on_each_pair's_order": {"agree": 10, "disagree": 0}}, "HISS against HSE06": {"on_each_member's_sign": {"agree": 5, "disagree": 0}, "on_each_pair's_order": {"agree": 10, "disagree": 0}, "mean_difference": 0.2, "mean_absolute_difference_as_percent_of_the_mean_size": 3.8, "mean_absolute_difference_in_changes_between_members_as_percent_of_their_mean_size": 11.3}, "r²SCAN against HSE06": {"on_each_member's_sign": {"agree": 5, "disagree": 0}, "on_each_pair's_order": {"agree": 10, "disagree": 0}, "mean_difference": 0.42, "mean_absolute_difference_as_percent_of_the_mean_size": 7.9, "mean_absolute_difference_in_changes_between_members_as_percent_of_their_mean_size": 5.6}}}, {"quantity": "the formation energy of charge 0, in eV, with atoms exchanged with their elements", "methods_and_checks": ["Plane-wave PAW DFT, with waves that fade out about a cutoff of 510 eV and end at 561, the one k-point (¼, ¼, ¼) and 0.01 eV of Gaussian smearing. The meta-GGA r²SCAN and the screened hybrid HSE06 each relaxed all the atoms, at a fixed lattice. Each cell is a periodic stack of 200 to 350 atoms or so, and a charge's images are corrected for in a model of layered dielectrics. Each charge has the lowest form that a search found near that site with the charge kept at the defect. Where a level lies outside the stack's gap, one of its charges is only metastable, and may lie several eV over a form that gives its carrier to the bands. A layer's band edges are calculated apart, in the same functional on a k-mesh, and lined up by the potential at its inner atoms. They are the bulk material's, and lack a thin layer's confinement, though a monolayer's are those of the lone sheet. A crystal's have r²SCAN's shift from spin–orbit coupling, which nothing else has, and a glass's lie in the tails of its bands. Against 10 measured levels of dangling bonds at Si and SiC under SiO₂, HSE06 was 0.58 eV off on average (28% of the gap). That failed our check, as it did no better between like cases than predicting no change. On Si its +1/0 levels were on average 0.31 eV too low (28%), and its 0/−1 levels 0.13 eV too high (12%). On SiC those of a C adatom over a second-layer C, which may not be the measured centre, were 2.01 eV too high (62%). On the hollow site, which was tried afterwards, its +1/0 level was 0.43 eV too low (13%), and its 0/−1 level 0.92 eV too high (28%). Against 46 measured levels of main-group defects in bulk crystals, placed in the middle of such stacks' channels, HSE06 gave a value for 43, and was 0.13 eV off on average (7% of the gap). That missed our marks, but beat predicting no change between like cases. Against 24 measured levels of transition metals placed likewise, HSE06 was 0.18 eV off on average (13% of the gap). That passed our check. Against 9 measured levels in insulators, which are less surely assigned, HSE06 gave a value for 7, and was 0.54 eV off on average (8% of the insulator's calculated gap), mostly too low. That missed our marks, but beat predicting no change between like cases. Against 36 measured valence offsets at insulators, HSE06 was 0.73 eV off on average (36% of their size), mostly too low. That missed our marks, but beat predicting no change between like cases. HSE06's isotropic hyperfine couplings were a median of 22% from 9 measured ones. That missed our marks, but beat predicting no change between like cases."], "members": [{"member": "0.2 Å into the 4H-SiC from interface 2, 4H-SiC(1-100) under SiO₂ (at Si3, which was bonded to three C and one O)", "note": "In HSE06's charge +2, +1 and 0 a neighbouring C has moved into the vacant site and left its own, which makes another defect. So a level between such a charge and another joins two different defects.", "HSE06": 8.05, "HISS": 8.83, "r²SCAN": 8.07}, {"member": "1.1 Å into the 4H-SiC from interface 2, 4H-SiC(1-100) under SiO₂ (at Si14, which was bonded to three C and one O)", "note": "In HSE06's charge +2, +1 and 0 a neighbouring C has moved into the vacant site and left its own, which makes another defect. So a level between such a charge and another joins two different defects. In HSE06 these atoms have left their sites in the clean stack, by up to 2.1 Å: in charge −1, −2, −3 and −4, Si13. The energies and levels of such a charge include that rearrangement. In HSE06's charge −1, −2, −3 and −4 the defect's rebonding has left C15 short of a bond, about 4 Å away and 1.2 Å into the 4H-SiC from interface 2, 4H-SiC(1-100) under SiO₂. In charge −1 an unpaired electron is centred there. In HSE06's charge −1, −2, −3 and −4 the defect's rebonding has left C27 short of a bond, about 5 Å away and 2.2 Å into the 4H-SiC from interface 2, 4H-SiC(1-100) under SiO₂. In charge −1 and −2 an unpaired electron is centred there. A carrier on such an atom counts as staying at the defect, but the place given and the model of the images don't follow it there. A cell of twice the area moves HSE06's energy of charge −3 by -0.27 eV and −4 by -0.44 eV, so the values aren't converged to better than that.", "HSE06": 7.74, "HISS": 8.25, "r²SCAN": 7.81}, {"member": "2.1 Å into the 4H-SiC from interface 2, 4H-SiC(1-100) under SiO₂ (at Si29, which was bonded to four C)", "note": "In HSE06's charge +2, +1 and 0 a neighbouring C has moved into the vacant site and left its own, which makes another defect. So a level between such a charge and another joins two different defects. In HSE06 these atoms have left their sites in the clean stack, by up to 2.9 Å: in charge +2, +1 and 0, O224. The energies and levels of such a charge include that rearrangement.", "HSE06": 6.19, "HISS": 6.66, "r²SCAN": 6.34}, {"member": "3.8 Å into the 4H-SiC from interface 2, 4H-SiC(1-100) under SiO₂ (at Si45, which was bonded to four C)", "note": "In HSE06's charge +2, +1 and 0 a neighbouring C has moved into the vacant site and left its own, which makes another defect. So a level between such a charge and another joins two different defects.", "HSE06": 7.11, "HISS": 7.63, "r²SCAN": 7.1}, {"member": "5.6 Å into the 4H-SiC from interface 2, 4H-SiC(1-100) under SiO₂ (at Si65, which was bonded to four C)", "note": "In HSE06's charge +2, +1 and 0 a neighbouring C has moved into the vacant site and left its own, which makes another defect. So a level between such a charge and another joins two different defects.", "HSE06": 7.4, "HISS": 7.97, "r²SCAN": 7.34}], "agreement": {"margin": 0.05, "all methods": {"on_each_member's_sign": {"agree": 5, "disagree": 0}, "on_each_pair's_order": {"agree": 10, "disagree": 0}}, "HISS against HSE06": {"on_each_member's_sign": {"agree": 5, "disagree": 0}, "on_each_pair's_order": {"agree": 10, "disagree": 0}, "mean_difference": 0.57, "mean_absolute_difference_as_percent_of_the_mean_size": 7.8, "mean_absolute_difference_in_changes_between_members_as_percent_of_their_mean_size": 15.6}, "r²SCAN against HSE06": {"on_each_member's_sign": {"agree": 5, "disagree": 0}, "on_each_pair's_order": {"agree": 10, "disagree": 0}, "mean_difference": 0.034, "mean_absolute_difference_as_percent_of_the_mean_size": 0.8, "mean_absolute_difference_in_changes_between_members_as_percent_of_their_mean_size": 11.5}}}, {"quantity": "the formation energy of charge −1, in eV, with atoms exchanged with their elements and the Fermi level at the valence edge of 4H-SiC", "methods_and_checks": ["Plane-wave PAW DFT, with waves that fade out about a cutoff of 510 eV and end at 561, the one k-point (¼, ¼, ¼) and 0.01 eV of Gaussian smearing. The meta-GGA r²SCAN and the screened hybrid HSE06 each relaxed all the atoms, at a fixed lattice. Each cell is a periodic stack of 200 to 350 atoms or so, and a charge's images are corrected for in a model of layered dielectrics. Each charge has the lowest form that a search found near that site with the charge kept at the defect. Where a level lies outside the stack's gap, one of its charges is only metastable, and may lie several eV over a form that gives its carrier to the bands. A layer's band edges are calculated apart, in the same functional on a k-mesh, and lined up by the potential at its inner atoms. They are the bulk material's, and lack a thin layer's confinement, though a monolayer's are those of the lone sheet. A crystal's have r²SCAN's shift from spin–orbit coupling, which nothing else has, and a glass's lie in the tails of its bands. Against 10 measured levels of dangling bonds at Si and SiC under SiO₂, HSE06 was 0.58 eV off on average (28% of the gap). That failed our check, as it did no better between like cases than predicting no change. On Si its +1/0 levels were on average 0.31 eV too low (28%), and its 0/−1 levels 0.13 eV too high (12%). On SiC those of a C adatom over a second-layer C, which may not be the measured centre, were 2.01 eV too high (62%). On the hollow site, which was tried afterwards, its +1/0 level was 0.43 eV too low (13%), and its 0/−1 level 0.92 eV too high (28%). Against 46 measured levels of main-group defects in bulk crystals, placed in the middle of such stacks' channels, HSE06 gave a value for 43, and was 0.13 eV off on average (7% of the gap). That missed our marks, but beat predicting no change between like cases. Against 24 measured levels of transition metals placed likewise, HSE06 was 0.18 eV off on average (13% of the gap). That passed our check. Against 9 measured levels in insulators, which are less surely assigned, HSE06 gave a value for 7, and was 0.54 eV off on average (8% of the insulator's calculated gap), mostly too low. That missed our marks, but beat predicting no change between like cases. Against 36 measured valence offsets at insulators, HSE06 was 0.73 eV off on average (36% of their size), mostly too low. That missed our marks, but beat predicting no change between like cases. HSE06's isotropic hyperfine couplings were a median of 22% from 9 measured ones. That missed our marks, but beat predicting no change between like cases."], "members": [{"member": "0.2 Å into the 4H-SiC from interface 2, 4H-SiC(1-100) under SiO₂ (at Si3, which was bonded to three C and one O)", "note": "In HSE06's charge +2, +1 and 0 a neighbouring C has moved into the vacant site and left its own, which makes another defect. So a level between such a charge and another joins two different defects.", "HSE06": 10.45, "HISS": 10.92, "r²SCAN": 9.56}, {"member": "1.1 Å into the 4H-SiC from interface 2, 4H-SiC(1-100) under SiO₂ (at Si14, which was bonded to three C and one O)", "note": "In HSE06's charge +2, +1 and 0 a neighbouring C has moved into the vacant site and left its own, which makes another defect. So a level between such a charge and another joins two different defects. In HSE06 these atoms have left their sites in the clean stack, by up to 2.1 Å: in charge −1, −2, −3 and −4, Si13. The energies and levels of such a charge include that rearrangement. In HSE06's charge −1, −2, −3 and −4 the defect's rebonding has left C15 short of a bond, about 4 Å away and 1.2 Å into the 4H-SiC from interface 2, 4H-SiC(1-100) under SiO₂. In charge −1 an unpaired electron is centred there. In HSE06's charge −1, −2, −3 and −4 the defect's rebonding has left C27 short of a bond, about 5 Å away and 2.2 Å into the 4H-SiC from interface 2, 4H-SiC(1-100) under SiO₂. In charge −1 and −2 an unpaired electron is centred there. A carrier on such an atom counts as staying at the defect, but the place given and the model of the images don't follow it there. A cell of twice the area moves HSE06's energy of charge −3 by -0.27 eV and −4 by -0.44 eV, so the values aren't converged to better than that.", "HSE06": 10.28, "HISS": 10.89, "r²SCAN": 9.33}, {"member": "2.1 Å into the 4H-SiC from interface 2, 4H-SiC(1-100) under SiO₂ (at Si29, which was bonded to four C)", "note": "In HSE06's charge +2, +1 and 0 a neighbouring C has moved into the vacant site and left its own, which makes another defect. So a level between such a charge and another joins two different defects. In HSE06 these atoms have left their sites in the clean stack, by up to 2.9 Å: in charge +2, +1 and 0, O224. The energies and levels of such a charge include that rearrangement.", "HSE06": 9.5, "HISS": 10.03, "r²SCAN": 8.57}, {"member": "3.8 Å into the 4H-SiC from interface 2, 4H-SiC(1-100) under SiO₂ (at Si45, which was bonded to four C)", "note": "In HSE06's charge +2, +1 and 0 a neighbouring C has moved into the vacant site and left its own, which makes another defect. So a level between such a charge and another joins two different defects.", "HSE06": 9.55, "HISS": 10.07, "r²SCAN": 8.62}, {"member": "5.6 Å into the 4H-SiC from interface 2, 4H-SiC(1-100) under SiO₂ (at Si65, which was bonded to four C)", "note": "In HSE06's charge +2, +1 and 0 a neighbouring C has moved into the vacant site and left its own, which makes another defect. So a level between such a charge and another joins two different defects.", "HSE06": 9.45, "HISS": 9.97, "r²SCAN": 8.52}], "agreement": {"margin": 0.05, "all methods": {"on_each_member's_sign": {"agree": 5, "disagree": 0}, "on_each_pair's_order": {"agree": 7, "disagree": 0, "too_close_to_tell": 3}}, "HISS against HSE06": {"on_each_member's_sign": {"agree": 5, "disagree": 0}, "on_each_pair's_order": {"agree": 7, "disagree": 0, "too_close_to_tell": 3}, "mean_difference": 0.53, "mean_absolute_difference_as_percent_of_the_mean_size": 5.4, "mean_absolute_difference_in_changes_between_members_as_percent_of_their_mean_size": 10.4}, "r²SCAN against HSE06": {"on_each_member's_sign": {"agree": 5, "disagree": 0}, "on_each_pair's_order": {"agree": 8, "disagree": 0, "too_close_to_tell": 2}, "mean_difference": -0.926, "mean_absolute_difference_as_percent_of_the_mean_size": 9.4, "mean_absolute_difference_in_changes_between_members_as_percent_of_their_mean_size": 4.3}}}, {"quantity": "the formation energy of charge −2, in eV, with atoms exchanged with their elements and the Fermi level at the valence edge of 4H-SiC", "methods_and_checks": ["Plane-wave PAW DFT, with waves that fade out about a cutoff of 510 eV and end at 561, the one k-point (¼, ¼, ¼) and 0.01 eV of Gaussian smearing. The meta-GGA r²SCAN and the screened hybrid HSE06 each relaxed all the atoms, at a fixed lattice. Each cell is a periodic stack of 200 to 350 atoms or so, and a charge's images are corrected for in a model of layered dielectrics. Each charge has the lowest form that a search found near that site with the charge kept at the defect. Where a level lies outside the stack's gap, one of its charges is only metastable, and may lie several eV over a form that gives its carrier to the bands. A layer's band edges are calculated apart, in the same functional on a k-mesh, and lined up by the potential at its inner atoms. They are the bulk material's, and lack a thin layer's confinement, though a monolayer's are those of the lone sheet. A crystal's have r²SCAN's shift from spin–orbit coupling, which nothing else has, and a glass's lie in the tails of its bands. Against 10 measured levels of dangling bonds at Si and SiC under SiO₂, HSE06 was 0.58 eV off on average (28% of the gap). That failed our check, as it did no better between like cases than predicting no change. On Si its +1/0 levels were on average 0.31 eV too low (28%), and its 0/−1 levels 0.13 eV too high (12%). On SiC those of a C adatom over a second-layer C, which may not be the measured centre, were 2.01 eV too high (62%). On the hollow site, which was tried afterwards, its +1/0 level was 0.43 eV too low (13%), and its 0/−1 level 0.92 eV too high (28%). Against 46 measured levels of main-group defects in bulk crystals, placed in the middle of such stacks' channels, HSE06 gave a value for 43, and was 0.13 eV off on average (7% of the gap). That missed our marks, but beat predicting no change between like cases. Against 24 measured levels of transition metals placed likewise, HSE06 was 0.18 eV off on average (13% of the gap). That passed our check. Against 9 measured levels in insulators, which are less surely assigned, HSE06 gave a value for 7, and was 0.54 eV off on average (8% of the insulator's calculated gap), mostly too low. That missed our marks, but beat predicting no change between like cases. Against 36 measured valence offsets at insulators, HSE06 was 0.73 eV off on average (36% of their size), mostly too low. That missed our marks, but beat predicting no change between like cases. HSE06's isotropic hyperfine couplings were a median of 22% from 9 measured ones. That missed our marks, but beat predicting no change between like cases."], "members": [{"member": "0.2 Å into the 4H-SiC from interface 2, 4H-SiC(1-100) under SiO₂ (at Si3, which was bonded to three C and one O)", "note": "In HSE06's charge +2, +1 and 0 a neighbouring C has moved into the vacant site and left its own, which makes another defect. So a level between such a charge and another joins two different defects.", "HSE06": 12.65, "HISS": 13.63, "r²SCAN": 11.37}, {"member": "1.1 Å into the 4H-SiC from interface 2, 4H-SiC(1-100) under SiO₂ (at Si14, which was bonded to three C and one O)", "note": "In HSE06's charge +2, +1 and 0 a neighbouring C has moved into the vacant site and left its own, which makes another defect. So a level between such a charge and another joins two different defects. In HSE06 these atoms have left their sites in the clean stack, by up to 2.1 Å: in charge −1, −2, −3 and −4, Si13. The energies and levels of such a charge include that rearrangement. In HSE06's charge −1, −2, −3 and −4 the defect's rebonding has left C15 short of a bond, about 4 Å away and 1.2 Å into the 4H-SiC from interface 2, 4H-SiC(1-100) under SiO₂. In charge −1 an unpaired electron is centred there. In HSE06's charge −1, −2, −3 and −4 the defect's rebonding has left C27 short of a bond, about 5 Å away and 2.2 Å into the 4H-SiC from interface 2, 4H-SiC(1-100) under SiO₂. In charge −1 and −2 an unpaired electron is centred there. A carrier on such an atom counts as staying at the defect, but the place given and the model of the images don't follow it there. A cell of twice the area moves HSE06's energy of charge −3 by -0.27 eV and −4 by -0.44 eV, so the values aren't converged to better than that.", "HSE06": 12.55, "HISS": 13.59, "r²SCAN": 11.24}, {"member": "2.1 Å into the 4H-SiC from interface 2, 4H-SiC(1-100) under SiO₂ (at Si29, which was bonded to four C)", "note": "In HSE06's charge +2, +1 and 0 a neighbouring C has moved into the vacant site and left its own, which makes another defect. So a level between such a charge and another joins two different defects. In HSE06 these atoms have left their sites in the clean stack, by up to 2.9 Å: in charge +2, +1 and 0, O224. The energies and levels of such a charge include that rearrangement.", "HSE06": 12.15, "HISS": 13.11, "r²SCAN": 10.83}, {"member": "3.8 Å into the 4H-SiC from interface 2, 4H-SiC(1-100) under SiO₂ (at Si45, which was bonded to four C)", "note": "In HSE06's charge +2, +1 and 0 a neighbouring C has moved into the vacant site and left its own, which makes another defect. So a level between such a charge and another joins two different defects.", "HSE06": 11.97, "HISS": 12.94, "r²SCAN": 10.63}, {"member": "5.6 Å into the 4H-SiC from interface 2, 4H-SiC(1-100) under SiO₂ (at Si65, which was bonded to four C)", "note": "In HSE06's charge +2, +1 and 0 a neighbouring C has moved into the vacant site and left its own, which makes another defect. So a level between such a charge and another joins two different defects.", "HSE06": 11.93, "HISS": 12.9, "r²SCAN": 10.6}], "agreement": {"margin": 0.05, "all methods": {"on_each_member's_sign": {"agree": 5, "disagree": 0}, "on_each_pair's_order": {"agree": 8, "disagree": 0, "too_close_to_tell": 2}}, "HISS against HSE06": {"on_each_member's_sign": {"agree": 5, "disagree": 0}, "on_each_pair's_order": {"agree": 8, "disagree": 0, "too_close_to_tell": 2}, "mean_difference": 0.984, "mean_absolute_difference_as_percent_of_the_mean_size": 8.0, "mean_absolute_difference_in_changes_between_members_as_percent_of_their_mean_size": 8.4}, "r²SCAN against HSE06": {"on_each_member's_sign": {"agree": 5, "disagree": 0}, "on_each_pair's_order": {"agree": 9, "disagree": 0, "too_close_to_tell": 1}, "mean_difference": -1.32, "mean_absolute_difference_as_percent_of_the_mean_size": 10.7, "mean_absolute_difference_in_changes_between_members_as_percent_of_their_mean_size": 6.9}}}, {"quantity": "the formation energy of charge −3, in eV, with atoms exchanged with their elements and the Fermi level at the valence edge of 4H-SiC", "methods_and_checks": ["Plane-wave PAW DFT, with waves that fade out about a cutoff of 510 eV and end at 561, the one k-point (¼, ¼, ¼) and 0.01 eV of Gaussian smearing. The meta-GGA r²SCAN and the screened hybrid HSE06 each relaxed all the atoms, at a fixed lattice. Each cell is a periodic stack of 200 to 350 atoms or so, and a charge's images are corrected for in a model of layered dielectrics. Each charge has the lowest form that a search found near that site with the charge kept at the defect. Where a level lies outside the stack's gap, one of its charges is only metastable, and may lie several eV over a form that gives its carrier to the bands. A layer's band edges are calculated apart, in the same functional on a k-mesh, and lined up by the potential at its inner atoms. They are the bulk material's, and lack a thin layer's confinement, though a monolayer's are those of the lone sheet. A crystal's have r²SCAN's shift from spin–orbit coupling, which nothing else has, and a glass's lie in the tails of its bands. Against 10 measured levels of dangling bonds at Si and SiC under SiO₂, HSE06 was 0.58 eV off on average (28% of the gap). That failed our check, as it did no better between like cases than predicting no change. On Si its +1/0 levels were on average 0.31 eV too low (28%), and its 0/−1 levels 0.13 eV too high (12%). On SiC those of a C adatom over a second-layer C, which may not be the measured centre, were 2.01 eV too high (62%). On the hollow site, which was tried afterwards, its +1/0 level was 0.43 eV too low (13%), and its 0/−1 level 0.92 eV too high (28%). Against 46 measured levels of main-group defects in bulk crystals, placed in the middle of such stacks' channels, HSE06 gave a value for 43, and was 0.13 eV off on average (7% of the gap). That missed our marks, but beat predicting no change between like cases. Against 24 measured levels of transition metals placed likewise, HSE06 was 0.18 eV off on average (13% of the gap). That passed our check. Against 9 measured levels in insulators, which are less surely assigned, HSE06 gave a value for 7, and was 0.54 eV off on average (8% of the insulator's calculated gap), mostly too low. That missed our marks, but beat predicting no change between like cases. Against 36 measured valence offsets at insulators, HSE06 was 0.73 eV off on average (36% of their size), mostly too low. That missed our marks, but beat predicting no change between like cases. HSE06's isotropic hyperfine couplings were a median of 22% from 9 measured ones. That missed our marks, but beat predicting no change between like cases."], "members": [{"member": "0.2 Å into the 4H-SiC from interface 2, 4H-SiC(1-100) under SiO₂ (at Si3, which was bonded to three C and one O)", "note": "In HSE06's charge +2, +1 and 0 a neighbouring C has moved into the vacant site and left its own, which makes another defect. So a level between such a charge and another joins two different defects.", "HSE06": 15.8, "HISS": 17.24, "r²SCAN": 14.15}, {"member": "1.1 Å into the 4H-SiC from interface 2, 4H-SiC(1-100) under SiO₂ (at Si14, which was bonded to three C and one O)", "note": "In HSE06's charge +2, +1 and 0 a neighbouring C has moved into the vacant site and left its own, which makes another defect. So a level between such a charge and another joins two different defects. In HSE06 these atoms have left their sites in the clean stack, by up to 2.1 Å: in charge −1, −2, −3 and −4, Si13. The energies and levels of such a charge include that rearrangement. In HSE06's charge −1, −2, −3 and −4 the defect's rebonding has left C15 short of a bond, about 4 Å away and 1.2 Å into the 4H-SiC from interface 2, 4H-SiC(1-100) under SiO₂. In charge −1 an unpaired electron is centred there. In HSE06's charge −1, −2, −3 and −4 the defect's rebonding has left C27 short of a bond, about 5 Å away and 2.2 Å into the 4H-SiC from interface 2, 4H-SiC(1-100) under SiO₂. In charge −1 and −2 an unpaired electron is centred there. A carrier on such an atom counts as staying at the defect, but the place given and the model of the images don't follow it there. A cell of twice the area moves HSE06's energy of charge −3 by -0.27 eV and −4 by -0.44 eV, so the values aren't converged to better than that.", "HSE06": 15.4, "HISS": 16.91, "r²SCAN": 13.74}, {"member": "2.1 Å into the 4H-SiC from interface 2, 4H-SiC(1-100) under SiO₂ (at Si29, which was bonded to four C)", "note": "In HSE06's charge +2, +1 and 0 a neighbouring C has moved into the vacant site and left its own, which makes another defect. So a level between such a charge and another joins two different defects. In HSE06 these atoms have left their sites in the clean stack, by up to 2.9 Å: in charge +2, +1 and 0, O224. The energies and levels of such a charge include that rearrangement.", "HSE06": 15.33, "HISS": 16.76, "r²SCAN": 13.62}, {"member": "3.8 Å into the 4H-SiC from interface 2, 4H-SiC(1-100) under SiO₂ (at Si45, which was bonded to four C)", "note": "In HSE06's charge +2, +1 and 0 a neighbouring C has moved into the vacant site and left its own, which makes another defect. So a level between such a charge and another joins two different defects.", "HSE06": 14.84, "HISS": 16.22, "r²SCAN": 13.14}, {"member": "5.6 Å into the 4H-SiC from interface 2, 4H-SiC(1-100) under SiO₂ (at Si65, which was bonded to four C)", "note": "In HSE06's charge +2, +1 and 0 a neighbouring C has moved into the vacant site and left its own, which makes another defect. So a level between such a charge and another joins two different defects.", "HSE06": 14.77, "HISS": 16.19, "r²SCAN": 13.09}], "agreement": {"margin": 0.05, "all methods": {"on_each_member's_sign": {"agree": 5, "disagree": 0}, "on_each_pair's_order": {"agree": 9, "disagree": 0, "too_close_to_tell": 1}}, "HISS against HSE06": {"on_each_member's_sign": {"agree": 5, "disagree": 0}, "on_each_pair's_order": {"agree": 9, "disagree": 0, "too_close_to_tell": 1}, "mean_difference": 1.44, "mean_absolute_difference_as_percent_of_the_mean_size": 9.4, "mean_absolute_difference_in_changes_between_members_as_percent_of_their_mean_size": 10.7}, "r²SCAN against HSE06": {"on_each_member's_sign": {"agree": 5, "disagree": 0}, "on_each_pair's_order": {"agree": 9, "disagree": 0, "too_close_to_tell": 1}, "mean_difference": -1.68, "mean_absolute_difference_as_percent_of_the_mean_size": 11.0, "mean_absolute_difference_in_changes_between_members_as_percent_of_their_mean_size": 6.1}}}, {"quantity": "the formation energy of charge −4, in eV, with atoms exchanged with their elements and the Fermi level at the valence edge of 4H-SiC", "methods_and_checks": ["Plane-wave PAW DFT, with waves that fade out about a cutoff of 510 eV and end at 561, the one k-point (¼, ¼, ¼) and 0.01 eV of Gaussian smearing. The meta-GGA r²SCAN and the screened hybrid HSE06 each relaxed all the atoms, at a fixed lattice. Each cell is a periodic stack of 200 to 350 atoms or so, and a charge's images are corrected for in a model of layered dielectrics. Each charge has the lowest form that a search found near that site with the charge kept at the defect. Where a level lies outside the stack's gap, one of its charges is only metastable, and may lie several eV over a form that gives its carrier to the bands. A layer's band edges are calculated apart, in the same functional on a k-mesh, and lined up by the potential at its inner atoms. They are the bulk material's, and lack a thin layer's confinement, though a monolayer's are those of the lone sheet. A crystal's have r²SCAN's shift from spin–orbit coupling, which nothing else has, and a glass's lie in the tails of its bands. Against 10 measured levels of dangling bonds at Si and SiC under SiO₂, HSE06 was 0.58 eV off on average (28% of the gap). That failed our check, as it did no better between like cases than predicting no change. On Si its +1/0 levels were on average 0.31 eV too low (28%), and its 0/−1 levels 0.13 eV too high (12%). On SiC those of a C adatom over a second-layer C, which may not be the measured centre, were 2.01 eV too high (62%). On the hollow site, which was tried afterwards, its +1/0 level was 0.43 eV too low (13%), and its 0/−1 level 0.92 eV too high (28%). Against 46 measured levels of main-group defects in bulk crystals, placed in the middle of such stacks' channels, HSE06 gave a value for 43, and was 0.13 eV off on average (7% of the gap). That missed our marks, but beat predicting no change between like cases. Against 24 measured levels of transition metals placed likewise, HSE06 was 0.18 eV off on average (13% of the gap). That passed our check. Against 9 measured levels in insulators, which are less surely assigned, HSE06 gave a value for 7, and was 0.54 eV off on average (8% of the insulator's calculated gap), mostly too low. That missed our marks, but beat predicting no change between like cases. Against 36 measured valence offsets at insulators, HSE06 was 0.73 eV off on average (36% of their size), mostly too low. That missed our marks, but beat predicting no change between like cases. HSE06's isotropic hyperfine couplings were a median of 22% from 9 measured ones. That missed our marks, but beat predicting no change between like cases."], "members": [{"member": "0.2 Å into the 4H-SiC from interface 2, 4H-SiC(1-100) under SiO₂ (at Si3, which was bonded to three C and one O)", "note": "In HSE06's charge +2, +1 and 0 a neighbouring C has moved into the vacant site and left its own, which makes another defect. So a level between such a charge and another joins two different defects.", "HSE06": 19.5, "HISS": 21.46, "r²SCAN": 17.45}, {"member": "1.1 Å into the 4H-SiC from interface 2, 4H-SiC(1-100) under SiO₂ (at Si14, which was bonded to three C and one O)", "note": "In HSE06's charge +2, +1 and 0 a neighbouring C has moved into the vacant site and left its own, which makes another defect. So a level between such a charge and another joins two different defects. In HSE06 these atoms have left their sites in the clean stack, by up to 2.1 Å: in charge −1, −2, −3 and −4, Si13. The energies and levels of such a charge include that rearrangement. In HSE06's charge −1, −2, −3 and −4 the defect's rebonding has left C15 short of a bond, about 4 Å away and 1.2 Å into the 4H-SiC from interface 2, 4H-SiC(1-100) under SiO₂. In charge −1 an unpaired electron is centred there. In HSE06's charge −1, −2, −3 and −4 the defect's rebonding has left C27 short of a bond, about 5 Å away and 2.2 Å into the 4H-SiC from interface 2, 4H-SiC(1-100) under SiO₂. In charge −1 and −2 an unpaired electron is centred there. A carrier on such an atom counts as staying at the defect, but the place given and the model of the images don't follow it there. A cell of twice the area moves HSE06's energy of charge −3 by -0.27 eV and −4 by -0.44 eV, so the values aren't converged to better than that.", "HSE06": 19.28, "HISS": 21.23, "r²SCAN": 17.24}, {"member": "3.8 Å into the 4H-SiC from interface 2, 4H-SiC(1-100) under SiO₂ (at Si45, which was bonded to four C)", "note": "In HSE06's charge +2, +1 and 0 a neighbouring C has moved into the vacant site and left its own, which makes another defect. So a level between such a charge and another joins two different defects.", "HSE06": 18.17, "HISS": 20.04, "r²SCAN": 16.1}, {"member": "5.6 Å into the 4H-SiC from interface 2, 4H-SiC(1-100) under SiO₂ (at Si65, which was bonded to four C)", "note": "In HSE06's charge +2, +1 and 0 a neighbouring C has moved into the vacant site and left its own, which makes another defect. So a level between such a charge and another joins two different defects.", "HSE06": 18.13, "HISS": 20.03, "r²SCAN": 16.05}], "agreement": {"margin": 0.05, "all methods": {"on_each_member's_sign": {"agree": 4, "disagree": 0}, "on_each_pair's_order": {"agree": 5, "disagree": 0, "too_close_to_tell": 1}}, "HISS against HSE06": {"on_each_member's_sign": {"agree": 4, "disagree": 0}, "on_each_pair's_order": {"agree": 5, "disagree": 0, "too_close_to_tell": 1}, "mean_difference": 1.92, "mean_absolute_difference_as_percent_of_the_mean_size": 10.2, "mean_absolute_difference_in_changes_between_members_as_percent_of_their_mean_size": 6.1}, "r²SCAN against HSE06": {"on_each_member's_sign": {"agree": 4, "disagree": 0}, "on_each_pair's_order": {"agree": 5, "disagree": 0, "too_close_to_tell": 1}, "mean_difference": -2.06, "mean_absolute_difference_as_percent_of_the_mean_size": 11.0, "mean_absolute_difference_in_changes_between_members_as_percent_of_their_mean_size": 2.7}}}]}